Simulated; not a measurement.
{"formula": "ZrNi2Ge2", "space_group": "P4/nmm", "property": "optical response and colour of a metal", "method": {"name": "r²SCAN", "program": "dft", "known_error": "In our tests on 21 metals, its reflectance near 633 nm missed the measured one by 4 percentage points in the median, but by 19 to 28 in copper, TiN and AuAl₂, and in an earlier test by 38 in VN."}, "notes": ["The spectrum is that of independent particles, without local fields or spin–orbit coupling. The free electrons' damping isn't calculated, but taken as 0.1 eV. The transitions between bands are smeared by 0.1 eV, and their lifetimes, which would smooth peaks and dips, are left out.", "A reflectance is a flat surface's at normal incidence, and the colour is that of its mirror reflection in daylight. They and ε are means over polarisations. The film is free-standing and has that mean ε, and the sunlight is AM1.5G. The sphere is far smaller than the wavelength, and a value for a range is a mean over photon energy. The dip is the lowest clear local minimum from 390 to 750 nm, and its place is only rough.", "The lowest plasmon is taken as the first energy at which ε₁ rises through zero with an ε₂ under 2, or under 5 if that zero is sharp. The strongest peak of energy loss can lie far higher. Over 8 eV ε₁ often grazes zero, so the plasmon can be many eV wide, and another zero could have counted. Its energy hasn't been tested against measurement."], "caution": "The crystal's structure or ground state is in some doubt; see the notes after the results.", "structure": {"origin_choice": 2, "cell": {"a": 3.833, "c": 9.93}, "sites": [["Zr", "2c", 0.25, 0.25, 0.2388], ["Ni", "2a", 0.75, 0.25, 0], ["Ni", "2c", 0.25, 0.25, 0.6366], ["Ge", "2b", 0.75, 0.25, 0.5], ["Ge", "2c", 0.25, 0.25, 0.8647]], "relaxed_in": "r²SCAN", "starting_structure": "a calculated one from the Alexandria database"}, "values": {"unscreened_plasma_energy_of_free_electrons_eV": 3.93, "least_unscreened_plasma_energy_over_polarisations_eV": 3.71, "polarisation_of_plasmon_and_onset": "none, as they are those of the mean ε", "lowest_plasmon_eV": 17.94, "interband_onset_eV": null, "reflectance_percent": {"450 nm": 50, "550 nm": 49, "633 nm": 52, "650 nm": 52}, "permittivity_at_633_nm": {"ε1": 3.6, "ε2": 22}, "dip_in_reflectance": {"wavelength_nm": 520, "reflectance_percent": 47}, "interband_ε2": {"0.5 eV": 48, "0.75 eV": 39, "1 eV": 25, "1.25 eV": 21, "1.5 eV": 22, "2 eV": 21, "3 eV": 17, "5 eV": 12}, "colour_CIELAB": {"L*": 76, "a*": 4, "b*": -1, "C*": 4}, "sunlight_absorbed_by_an_opaque_piece_percent": 46, "daylight_through_a_10_nm_film_percent": 24, "width_of_hyperbolic_range_eV": 0.0, "absorption_of_a_small_sphere_in_water_um2_per_um3": {"400 to 700 nm": 13, "700 to 1350 nm": 5.6}, "mean_interband_ε2_from_800_to_2500_nm": 29}, "ground_state": {"method": "r²SCAN", "program": "dft", "energy_above_hull_meV_per_atom": 59, "magnetic_order": "none"}, "notes_on_the_results": {"notes": ["The free electrons' plasma energy is 3.93 eV (4.0 across c and 3.7 along c). The mean ε₁ first rises through zero at 1.15 eV, but with an ε₂ of 23 that is too damped to count as a plasmon. The lowest zero that is sharp, or has little loss, is the plasmon at 17.94 eV.", "The mean ε₂ of the transitions between bands is already over 1 at 0.3 eV, the lowest energy that is looked at, so no onset is given. A clear window, in which it stays under 1 just above the plasmon, is looked for only where the plasmon lies under 5 eV.", "At 633 nm, depending on the polarisation, it reflects 55% across c and 46% along c, a contrast of 9 points.", "The absorption of a small sphere of it in water has no strong, clear peak between 0.5 and 5 eV, but rises to 41 μm² per μm³ by 5 eV. The sphere's plasmon needs ε₁ near −3.5 and a small ε₂.", "From 2.95 eV to 3.47 eV, ε₁ is negative for one polarisation and positive for another, and that is the widest of several such stretches. But to count as hyperbolic it has to be larger in size than ε₂ in both, and no such range is 0.05 eV wide. Within that stretch it comes nearest at 3.16 eV, where ε is −3.1 + 15i across c and 2.3 + 15i along c.", "The remaining notes are on the crystal's structure and ground state.", "Another structure of this formula, one built by analogy with a form of ZrNi₂Si₂, in space group I4/mmm, lies 10 meV per atom below the crystal."]}, "run_times": {"this_property": ["r²SCAN single point with independent-particle optics (10 atoms, 384 k-points, 192-point k-mesh for the optics, 154 bands, k·p interpolation between the k-points): 74 s on 4 vCPUs (Intel Xeon)."]}}